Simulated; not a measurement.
{"material": "amorphous Si₈₄Al₁₆ oxide", "family": "silicate glasses and oxynitrides", "design": {"base": "Si", "second": "Al", "second_percent": 16, "third": null, "third_percent": 0, "fourth": null, "fourth_percent": 0, "nitrogen": 0}, "nominal_atomic_percent": {"Al": 5.48, "O": 65.75, "Si": 28.77}, "method": "One cell of this glass, which learned potentials quenched from the melt and DFT then relaxed. One cell's values scatter about the glass's. Springs kept the hot anions from pairing. So fast a quench leaves more disorder than a real glass has, and the composition may really crystallise or unmix. VASP then calculated the cells in r²SCAN+rVV10 at one k-point, without spin. A cell counts as relaxed if no force is over 0.15 eV/Å. A learned potential proposes how the ions follow a strain or a field, and directions in which it slides are pinned. That can leave one cell's modulus a fifth too high. The moduli are Voigt's averages, an upper bound. Neighbours are counted within 1.32 times the cation's usual distance to its three nearest anions, and their means are over the cations. The mean bond length averages each kind of bond's median. The formation energy is from the elements' crystals and molecules, whose runs had their own cutoff and k-meshes, with no correction. The electrons' responses are plain r²SCAN's. The spectrum is of independent electrons on a finer mesh, with the empty bands raised by HSE06's shift. Tauc's line is fitted where α is 30,000 to 200,000 per cm, and no gap is given where it ends well below the cells' lowest transitions. The index is at 633 nm, from ε∞ in a finite field, with that spectrum's dispersion.", "check_against_measurements": {"summary": "Against measurements on dense films and bulk glasses of oxides and oxynitrides, this method's mean error, and its root-mean-square error in a change, were: density 1% low and 5% (45 cases); Young's modulus 18% low and 21% (29 cases); index 1% high and 3% (34 cases); dielectric constant κ 3% low and 37% (76 cases); Tauc gap 13% low and 23% (31 cases, and 1 with no value). Over amorphous materials of all sorts, they were 1% high and 2% for 50 bond lengths, and 1% high and 13% for 53 coordination numbers. No formation energy or thermal conductivity was compared.", "properties": {"density": {"bar": "met", "least_change_taken_as_resolved": "12%"}, "Young's modulus": {"bar": "missed, with an error in a change of 21% (23% among films), against a bar of 11% and 64% for predicting no change", "least_change_taken_as_resolved": "26%"}, "refractive index": {"bar": "missed, with an error in a change of 4.1% among films, against a bar of 3.5% and 19% for predicting no change", "least_change_taken_as_resolved": "7%"}, "dielectric constant κ": {"bar": "missed, with an error in a change of 37% (45% among films), against a bar of 15% and 90% for predicting no change", "least_change_taken_as_resolved": "45%"}, "Tauc gap": {"bar": "missed, with an error in a change of 23%, against a bar of 9% and 39% for predicting no change", "least_change_taken_as_resolved": "26%"}, "mean bond length": {"bar": "missed, with an error in a change of 2.7% among films, against a bar of 2% and 22% for predicting no change", "least_change_taken_as_resolved": "4%"}, "mean coordination number": {"bar": "missed, with an error in a change of 13% (15% among films), against a bar of 10% and 69% for predicting no change", "least_change_taken_as_resolved": "17%"}}}, "atoms_in_the_cell": {"Al": 6, "O": 67, "Si": 29}, "density_g_per_cm3": 2.34, "youngs_modulus_gpa": 70.576, "mean_coordination": 4.029, "mean_bond_length_angstrom": 1.641, "formation_energy_ev_per_atom": -2.988, "static_dielectric_constant": 4.357, "refractive_index": 1.492, "tauc_gap_ev": 7.158, "bulk_modulus_gpa": 44.036, "shear_modulus_gpa": 28.622, "electronic_dielectric_constant": 2.203, "hse06_gap_between_levels_at_gamma_ev": 6.117, "failures": [], "structure_from_the_learned_potential": {"cubic_cell_side_angstrom": 11.353, "positions_angstrom": {"Al": [[6.391, 5.418, 1.502], [3.877, 10.055, 0.44], [7.468, 7.419, 3.749], [6.296, 10.397, 10.156], [8.919, 8.576, 10.67], [9.102, 9.917, 2.751]], "O": [[8.839, 10.513, 4.38], [5.729, 11.12, 3.292], [2.077, 10.741, 9.722], [1.12, 4.185, 0.343], [10.535, 0.945, 5.293], [6.532, 6.27, 2.926], [4.917, 8.592, 3.501], [1.551, 10.999, 2.94], [6.627, 7.743, 5.241], [2.942, 8.277, 8.857], [10.76, 9.393, 2.734], [4.342, 6.335, 5.051], [7.897, 4.951, 0.912], [2.646, 8.859, 0.398], [1.497, 1.986, 1.742], [5.423, 9.642, 1.127], [3.79, 11.226, 5.12], [0.824, 9.526, 4.972], [9.171, 7.206, 3.93], [7.897, 2.192, 1.303], [9.504, 2.547, 3.453], [8.376, 4.01, 8.051], [9.689, 3.282, 5.956], [11.094, 5.514, 4.726], [5.322, 7.283, 8.827], [4.939, 4.621, 0.883], [1.846, 8.354, 2.867], [3.371, 5.983, 7.517], [9.243, 7.063, 11.317], [3.571, 1.413, 3.129], [3.627, 10.59, 7.662], [10.078, 10.142, 6.686], [9.512, 4.631, 10.355], [0.549, 3.065, 4.501], [8.225, 0.62, 6.584], [6.494, 0.492, 11.131], [4.52, 10.043, 10.079], [1.373, 4.974, 2.826], [7.162, 8.587, 10.168], [0.592, 9.192, 7.696], [1.047, 1.844, 10.465], [6.927, 11.011, 8.677], [5.491, 1.969, 4.747], [5.699, 6.806, 0.083], [0.995, 6.81, 0.889], [11.17, 0.162, 8.781], [9.027, 9.759, 0.629], [10.63, 7.603, 6.092], [6.007, 1.842, 7.285], [3.454, 6.651, 1.49], [9.008, 0.827, 10.73], [7.261, 5.749, 9.619], [4.231, 8.707, 6.012], [2.243, 4.857, 5.383], [10.401, 5.246, 1.512], [11.331, 10.996, 11.33], [4.534, 3.936, 6.313], [9.57, 0.339, 1.948], [5.953, 10.701, 6.332], [10.501, 2.51, 0.935], [3.172, 0.18, 0.885], [3.504, 5.997, 10.192], [7.397, 2.958, 10.177], [7.085, 3.763, 5.784], [7.444, 9.053, 2.773], [9.764, 9.299, 9.331], [8.835, 5.723, 6.086]], "Si": [[5.87, 9.62, 2.67], [2.448, 0.765, 2.172], [7.6, 1.647, 11.122], [9.782, 11.17, 0.364], [5.061, 7.787, 4.943], [9.324, 11.286, 5.649], [10.434, 2.482, 4.797], [4.243, 5.932, 0.288], [6.423, 7.082, 9.985], [3.237, 9.854, 9.026], [11.346, 8.995, 6.199], [5.751, 2.893, 6.048], [0.721, 2.633, 0.507], [1.025, 4.621, 4.365], [9.903, 6.495, 5.148], [8.474, 4.202, 6.469], [2.23, 7.721, 1.42], [0.653, 5.326, 1.415], [9.282, 5.518, 0.376], [9.356, 2.018, 1.961], [0.877, 9.583, 3.314], [4.393, 10.282, 6.275], [10.688, 10.06, 8.313], [6.762, 0.385, 7.277], [0.806, 0.301, 10.08], [3.742, 6.862, 8.812], [3.65, 5.282, 6.06], [4.683, 0.751, 4.071], [8.112, 4.318, 9.595]]}}, "structure_relaxed_by_dft": {"cubic_cell_side_angstrom": 11.327, "positions_angstrom": {"Al": [[6.371, 5.374, 1.52], [3.869, 10.043, 0.419], [7.457, 7.405, 3.736], [6.274, 10.37, 10.145], [8.89, 8.556, 10.661], [9.086, 9.88, 2.738]], "O": [[8.807, 10.461, 4.369], [5.726, 11.093, 3.266], [2.057, 10.712, 9.699], [1.114, 4.195, 0.33], [10.513, 0.924, 5.269], [6.519, 6.245, 2.933], [4.897, 8.569, 3.476], [1.573, 10.986, 2.933], [6.614, 7.743, 5.223], [2.918, 8.256, 8.83], [10.751, 9.383, 2.729], [4.344, 6.31, 5.041], [7.877, 4.922, 0.92], [2.646, 8.843, 0.396], [1.478, 1.991, 1.73], [5.414, 9.617, 1.098], [3.788, 11.21, 5.085], [0.843, 9.52, 4.97], [9.16, 7.208, 3.913], [7.861, 2.189, 1.315], [9.476, 2.556, 3.457], [8.369, 4.0, 8.041], [9.691, 3.269, 5.96], [11.062, 5.486, 4.688], [5.302, 7.273, 8.816], [4.925, 4.586, 0.893], [1.858, 8.336, 2.875], [3.368, 5.961, 7.502], [9.217, 7.048, 11.317], [3.584, 1.437, 3.094], [3.586, 10.577, 7.624], [10.054, 10.103, 6.67], [9.501, 4.622, 10.346], [0.564, 3.044, 4.486], [8.207, 0.615, 6.566], [6.445, 0.498, 11.116], [4.504, 10.018, 10.035], [1.394, 4.964, 2.815], [7.137, 8.574, 10.162], [0.597, 9.166, 7.694], [1.029, 1.855, 10.426], [6.926, 10.988, 8.676], [5.507, 1.963, 4.724], [5.689, 6.772, 0.096], [0.983, 6.811, 0.891], [11.124, 0.169, 8.752], [9.003, 9.737, 0.647], [10.635, 7.575, 6.071], [5.994, 1.836, 7.272], [3.442, 6.626, 1.495], [8.966, 0.824, 10.713], [7.25, 5.743, 9.594], [4.206, 8.688, 5.983], [2.232, 4.853, 5.377], [10.378, 5.234, 1.538], [11.3, 10.979, 11.307], [4.528, 3.916, 6.294], [9.546, 0.347, 1.955], [5.933, 10.667, 6.333], [10.463, 2.52, 0.929], [3.165, 0.192, 0.86], [3.491, 5.982, 10.176], [7.367, 2.96, 10.164], [7.084, 3.755, 5.769], [7.427, 9.021, 2.75], [9.738, 9.263, 9.32], [8.822, 5.713, 6.066]], "Si": [[5.858, 9.59, 2.644], [2.45, 0.784, 2.151], [7.557, 1.649, 11.108], [9.753, 11.151, 0.375], [5.045, 7.768, 4.922], [9.299, 11.243, 5.63], [10.421, 2.467, 4.791], [4.231, 5.901, 0.297], [6.408, 7.069, 9.971], [3.214, 9.837, 8.992], [0.012, 8.972, 6.189], [5.751, 2.882, 6.031], [0.706, 2.644, 0.494], [1.029, 4.601, 4.346], [9.891, 6.481, 5.125], [8.472, 4.191, 6.46], [2.228, 7.708, 1.423], [0.654, 5.324, 1.416], [9.263, 5.501, 0.396], [9.325, 2.024, 1.966], [0.893, 9.574, 3.311], [4.37, 10.264, 6.249], [10.656, 10.029, 8.299], [6.752, 0.378, 7.272], [0.793, 0.309, 10.049], [3.723, 6.845, 8.795], [3.645, 5.262, 6.047], [4.685, 0.76, 4.039], [8.098, 4.311, 9.582]]}}, "run_times": ["melt and quench on the learned potential PET-MAD-S 1.6 (with VASP's single points, to correct its pressure), 3 runs (97 to 102 atoms): 5,120 to 5,776 s each on 4 vCPUs (AMD EPYC).", "r²SCAN+rVV10 relaxation in VASP, 6 runs (97 to 102 atoms): 259 to 537 s each on 16 vCPUs (AMD EPYC).", "r²SCAN response to a field in VASP, 4 runs (97 to 102 atoms): 745 to 1,587 s each on 16 vCPUs (AMD EPYC, Intel Xeon).", "r²SCAN+rVV10 force constants in VASP, 4 runs (97 to 102 atoms): 397 to 521 s each on 16 vCPUs (AMD EPYC).", "r²SCAN+rVV10 elastic constants in VASP, 6 runs (97 to 102 atoms): 585 to 1,030 s each on 16 vCPUs (AMD EPYC, Intel Xeon).", "HSE06 levels in VASP, 4 runs (97 to 102 atoms): 81 to 176 s each on 16 vCPUs (AMD EPYC, Intel Xeon).", "r²SCAN optical spectrum in VASP, 4 runs (97 to 102 atoms): 371 to 447 s each on 16 vCPUs (AMD EPYC, Intel Xeon).", "melt and quench on the learned potential PET-MAD-S 1.6, 3 runs (102 atoms): 3,906 to 7,763 s each on 4 vCPUs (AMD EPYC, Intel Xeon).", "r²SCAN response to a field in VASP (again, by damped steps, as the Born charges had missed their sum rule), 3 runs (97 to 102 atoms): 1,373 to 1,522 s each on 16 vCPUs (AMD EPYC)."]}